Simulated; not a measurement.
{"formula": "LaMgZnGe2", "space_group": "I-4m2", "property": "electric field gradients and quadrupole couplings", "method": {"name": "r²SCAN", "program": "dft", "known_error": "In our tests on 74 crystals, 83 quadrupole couplings of various elements lay typically 10% from the measured ones, and within 25% four times in five, though small ones can be far off."}, "notes": ["The gradients are for atoms at rest. Vzz is the tensor's principal value of largest size. A coupling is the size of eQVzz/h, for the isotope's tabulated quadrupole moment Q (Stone, IAEA, INDC(NDS)-0833, 2021)."], "caution": "Some of these results are doubtful; see the notes after them.", "values": {"sites": {"La": {"Vzz_1e21_V_per_m2": 6.39, "asymmetry": 0.0, "Vzz_axis": "along c", "isotope": "139La", "quadrupole_coupling_size_MHz": 31.8, "highest_NQR_line_MHz": 6.82}, "Mg": {"Vzz_1e21_V_per_m2": -0.51, "asymmetry": 0.0, "isotope": "25Mg", "quadrupole_coupling_size_MHz": 2.45, "highest_NQR_line_MHz": 0.736}, "Zn": {"Vzz_1e21_V_per_m2": 0.1, "asymmetry": 0.0, "isotope": "67Zn", "quadrupole_coupling_size_MHz": 0.306, "highest_NQR_line_MHz": 0.092}, "Ge": {"Vzz_1e21_V_per_m2": 11.4, "asymmetry": 0.89, "isotope": "73Ge", "quadrupole_coupling_size_MHz": 54.0, "highest_NQR_line_MHz": 8.4}}}, "structure": {"cell": {"a": 4.266, "c": 11.551}, "sites": [["La", "2a", 0, 0, 0], ["Mg", "2c", 0, 0.5, 0.25], ["Zn", "2d", 0, 0.5, 0.75], ["Ge", "4e", 0, 0, 0.3875]], "relaxed_in": "r²SCAN", "starting_structure": "a calculated one from the Alexandria database"}, "ground_state": {"method": "r²SCAN", "program": "dft", "energy_above_hull_meV_per_atom": 26, "magnetic_order": "none"}, "notes_on_the_results": {"notes": ["At Mg, Zn and Ge, a coarser mesh of k-points may change the gradient by up to a quarter, or by 0.04 × 10²¹ V/m² where it is small.", "Where the asymmetry is near 1, Vzz's sign and axis say little."]}, "run_times": {"this_property": ["r²SCAN single point with electric field gradients, 2 runs (5 atoms): 28 s (1,944 k-points) and 57 s (4,000 k-points) on 4 vCPUs (AMD EPYC)."]}}